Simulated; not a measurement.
{"material": "amorphous SiO₂/largely crystalline HfO₂ with an oxide layer of 75% Ti and 25% Tb", "family": "dipole layers between amorphous silica and largely crystalline hafnia", "design": {"dopant": "Tb", "codopant": "Ti", "share": 75}, "added_cations_1e14_per_cm2": {"Tb": 1.81, "Ti": 5.44}, "method": "Learned potentials made this structure. NEP89 quenched the two films, and PET-MAD relaxed them, and then, with every mass set to 25 u, melted the middle of the stack at 5000 K, held it at 3200 K for 4.5 ps, cooled it to 1400 K in 9 ps and then to 100 K, and relaxed it. r²SCAN in our DFT code at 500 eV (PAW, Γ point, dipole correction) then relaxed it for up to 12 steps, towards 0.12 eV/Å. Atoms tagged 0 stayed where the potentials put them, and those tagged 2 moved as one body. The undoped stacks' and crystalline oxides' values were calculated beforehand in our DFT code, with the same PAW files. A threshold shift is the vacuum step of a blank, which is the same stack with a layer of HfO₂, less this stack's. The learned potential is poor for open 4f shells, so it melted Y in place of Tb, and only the DFT relaxation tells the two apart. There Tb is trivalent, with its 4f electrons held in the core, so their levels are left out of the gap.", "check_against_measurements": "This method missed its check: for six elements, differences between mean shifts were 0.32 V off, where 0.25 was allowed and predicting no change gives 0.44. That supports a large change's direction, and not its size. The other quantities are unchecked. No measured shift was compared for Tb. Measured with Ti alone, in other stacks: about +0.25 V for 1 nm of its oxide (Maeng et al., Applied Physics Letters 96, 082905, 2010).", "limits": "There is no silicon channel, gate metal or fixed charge, and the layer was put at the interface by hand. The potentials have no explicit long-range electrostatics. PET-MAD's energies favour large dipoles more than r²SCAN's do, so it probably exaggerates differences between layers. The slab's free faces can set its gap. The melt's height is fixed by an assumed volume for each oxide, which the added thickness mostly repeats.", "note": "This is one small glass. Its step scatters from glass to glass by 0.6 to 1.2 V, depending on the layer, so only the mean of many is a prediction. A state's shares are as our DFT code divides it among the atoms, and another division would give other shares.", "caution": "Some of these results are doubtful; see the notes after them.", "zero_of_the_shifts": "The blank only adds HfO₂ to HfO₂, which should shift nothing, yet its vacuum step lies 0.26 ± 0.05 V from that of the stack with no layer, for an unknown cause. So the zero of these shifts is unsure by about that much, and those from the blank were mostly more negative than the measured ones. This layer's mean shift is negative from the blank and positive from the stack with no layer, so the calculation doesn't show which way it moves a threshold.", "threshold_shift_of_all_cells_V": {"mean": -0.127, "standard_error": 0.06, "cells": 128, "mean_from_the_stack_with_no_layer": 0.138}, "r2SCAN": {"vacuum_step_hafnia_less_silica_eV": -0.833, "slab_gap_eV": 3.146, "highest_filled_state_shares": {"O": 0.94, "Si": 0.0, "Hf": 0.06, "Ti": 0.0, "Tb": 0.0}, "lowest_empty_state_shares": {"O": 0.18, "Si": 0.0, "Hf": 0.03, "Ti": 0.78, "Tb": 0.0}, "threshold_shift_V": 0.085, "largest_force_left_eV_per_angstrom": 0.059, "dopants": {"Tb": {"effective_coordination_number": 4.83, "oxygen_bond_angstrom": 2.263, "share_of_its_oxygens_on_Si": 0.44, "share_of_its_oxygens_on_Hf": 0.33}, "Ti": {"effective_coordination_number": 4.53, "oxygen_bond_angstrom": 1.882, "share_of_its_oxygens_on_Si": 0.27, "share_of_its_oxygens_on_Hf": 0.55}}, "Si_O_Si_bridges": 43, "oxygens_on_one_Si": 10, "O_O_bonds": 0}, "structure_from_the_learned_potentials": {"cell_angstrom": [10.5, 10.5, 29.0], "elements": "O Si Si O Si Si O O O O O O O O Si Si O Si O O Si O Si O O O O O O O O O Si Si Si Si O Si O O O O O O O O O Si Si Si O O Si O Si Si Si O O Si O Si O O O O O O O O Si O O O O Hf O Hf Hf O O Hf O O Hf O O O O O O O O O Hf O O O O Hf Hf O Hf Hf Hf O O Hf O Hf O O Hf Hf Hf O Hf O Hf Hf O Hf O O O O O O O O O O O O Hf O O Hf O O Hf Hf O O O Ti Ti O Ti Ti Tb O O O O Ti Ti O O Tb O O O O O O O", "tags": "00111101010010011110101010000111100000111001111110000100010111100000100121211221211121122222111212121221122221222221121211111112212111122221121211111111111111111111111", "positions_angstrom": [[3.792, 8.636, 7.775], [7.759, 6.128, 6.042], [9.974, 0.982, 9.543], [5.126, 10.122, 12.376], [10.437, 8.69, 8.965], [0.912, 9.601, 11.432], [2.529, 9.743, 5.846], [4.113, 5.014, 9.93], [0.84, 8.974, 7.649], [9.55, 7.362, 9.054], [9.82, 1.981, 8.178], [0.315, 0.647, 6.158], [0.941, 8.496, 10.211], [5.934, 2.507, 5.752], [5.158, 8.145, 8.516], [6.479, 0.176, 13.189], [8.39, 3.652, 12.037], [3.165, 1.263, 9.216], [2.868, 2.665, 10.003], [5.305, 6.587, 8.134], [0.043, 1.294, 14.706], [7.894, 6.068, 7.653], [5.256, 4.937, 12.717], [7.062, 10.428, 5.706], [6.592, 3.002, 9.913], [6.581, 5.103, 5.594], [7.075, 1.338, 7.904], [5.059, 8.904, 5.469], [7.426, 7.683, 5.633], [5.092, 8.533, 10.098], [2.043, 9.003, 12.39], [6.169, 0.443, 10.249], [7.45, 4.129, 10.697], [0.003, 4.905, 6.181], [1.467, 10.311, 6.931], [2.9, 5.617, 5.975], [6.392, 8.9, 7.774], [5.436, 4.038, 6.059], [3.988, 0.79, 16.408], [4.464, 6.356, 12.933], [9.044, 1.702, 10.65], [0.161, 3.307, 6.028], [8.515, 2.015, 5.855], [9.948, 9.437, 12.199], [9.362, 0.247, 15.072], [4.257, 3.78, 12.128], [0.79, 0.554, 10.518], [8.807, 2.039, 12.215], [6.108, 1.617, 9.138], [7.073, 1.446, 6.285], [10.377, 5.223, 7.78], [4.625, 1.343, 8.483], [3.629, 8.592, 6.139], [8.544, 4.95, 9.83], [6.535, 8.962, 6.135], [9.963, 1.967, 6.558], [4.356, 5.309, 8.399], [10.026, 1.922, 13.249], [9.2, 5.596, 5.46], [3.19, 4.028, 10.877], [3.47, 0.1, 10.329], [4.924, 10.026, 10.766], [9.462, 9.999, 9.087], [1.372, 5.433, 5.507], [4.016, 4.548, 5.388], [2.956, 5.472, 7.601], [5.168, 4.098, 7.675], [2.117, 0.875, 8.004], [1.959, 4.89, 11.368], [3.246, 7.139, 5.567], [9.157, 5.873, 8.633], [1.547, 6.188, 14.37], [4.192, 7.444, 23.612], [6.495, 5.118, 11.58], [0.694, 10.259, 23.567], [5.856, 10.499, 19.532], [4.024, 1.262, 19.418], [0.694, 3.639, 22.077], [4.194, 8.89, 22.09], [2.658, 9.026, 18.0], [5.946, 5.054, 21.595], [4.283, 7.671, 17.525], [4.398, 3.491, 16.366], [1.433, 0.467, 14.661], [4.193, 3.638, 22.079], [0.722, 3.794, 19.845], [0.207, 2.426, 15.848], [5.946, 10.304, 21.605], [0.693, 5.004, 23.552], [7.691, 10.258, 23.566], [7.696, 5.005, 23.552], [2.444, 5.052, 21.596], [7.723, 3.721, 19.944], [10.317, 6.24, 17.441], [2.588, 10.36, 19.526], [7.691, 2.2, 23.608], [5.824, 1.663, 17.855], [7.691, 7.445, 23.611], [5.432, 9.46, 17.832], [5.943, 6.3, 23.182], [0.047, 6.587, 15.467], [4.192, 2.198, 23.61], [0.694, 8.892, 22.092], [9.56, 5.259, 19.348], [7.83, 2.465, 18.318], [2.444, 2.524, 21.795], [9.444, 7.778, 21.8], [7.693, 8.891, 22.091], [9.442, 10.304, 21.61], [6.23, 5.228, 19.47], [5.943, 7.777, 21.799], [2.443, 10.305, 21.608], [9.443, 6.299, 23.182], [9.442, 1.057, 23.191], [2.443, 6.3, 23.182], [0.68, 9.325, 19.855], [0.897, 7.791, 18.269], [0.693, 2.2, 23.607], [9.162, 10.183, 19.503], [5.943, 1.053, 23.189], [7.286, 9.275, 13.167], [2.393, 9.918, 16.045], [9.349, 8.143, 14.876], [9.372, 3.797, 17.889], [3.934, 8.734, 15.573], [5.165, 6.398, 16.093], [0.719, 6.418, 19.784], [9.442, 2.525, 21.797], [4.197, 10.256, 23.564], [7.37, 6.848, 13.554], [4.194, 5.004, 23.552], [1.923, 0.972, 17.821], [4.186, 9.24, 20.059], [2.654, 6.505, 18.085], [0.579, 2.646, 17.786], [9.444, 5.052, 21.595], [5.942, 2.525, 21.796], [7.692, 3.64, 22.078], [2.444, 7.778, 21.8], [5.242, 6.792, 18.922], [2.432, 4.976, 19.432], [2.443, 1.055, 23.19], [7.518, 9.148, 19.969], [0.693, 7.445, 23.611], [1.106, 8.285, 16.219], [8.399, 5.418, 13.251], [8.87, 8.25, 13.119], [6.645, 4.266, 17.569], [5.664, 4.611, 16.01], [5.935, 0.174, 16.461], [5.579, 7.876, 14.333], [6.945, 8.988, 15.871], [7.921, 6.277, 19.461], [4.262, 4.228, 19.898], [9.539, 9.02, 17.817], [8.638, 9.562, 16.238], [3.848, 2.133, 17.649], [7.569, 1.104, 19.767], [9.763, 1.394, 18.627], [2.172, 6.749, 12.485], [6.056, 4.499, 14.095], [5.948, 0.574, 14.639], [9.172, 5.149, 14.775], [2.443, 3.495, 17.978], [7.411, 1.363, 12.64], [7.756, 0.549, 17.058], [9.629, 6.62, 12.529]]}, "structure_after_r2SCAN": {"cell_angstrom": [10.5, 10.5, 29.0], "elements": "O Si Si O Si Si O O O O O O O O Si Si O Si O O Si O Si O O O O O O O O O Si Si Si Si O Si O O O O O O O O O Si Si Si O O Si O Si Si Si O O Si O Si O O O O O O O O Si O O O O Hf O Hf Hf O O Hf O O Hf O O O O O O O O O Hf O O O O Hf Hf O Hf Hf Hf O O Hf O Hf O O Hf Hf Hf O Hf O Hf Hf O Hf O O O O O O O O O O O O Hf O O Hf O O Hf Hf O O O Ti Ti O Ti Ti Tb O O O O Ti Ti O O Tb O O O O O O O", "tags": "00111101010010011110101010000111100000111001111110000100010111100000100121211221211121122222111212121221122221222221121211111112212111122221121211111111111111111111111", "positions_angstrom": [[3.792, 8.636, 7.775], [7.759, 6.128, 6.042], [9.923, 0.982, 9.534], [5.016, 10.121, 12.356], [10.426, 8.697, 8.957], [0.843, 9.634, 11.433], [2.529, 9.743, 5.846], [4.058, 5.018, 9.915], [0.84, 8.974, 7.649], [9.551, 7.36, 9.053], [9.82, 1.981, 8.178], [0.315, 0.647, 6.158], [0.924, 8.522, 10.211], [5.934, 2.507, 5.752], [5.158, 8.145, 8.516], [6.368, 0.26, 13.126], [8.279, 3.7, 11.966], [3.158, 1.268, 9.197], [2.824, 2.664, 9.952], [5.305, 6.587, 8.134], [-0.165, 1.363, 14.6], [7.894, 6.068, 7.653], [5.142, 4.972, 12.593], [7.062, 10.428, 5.706], [6.533, 3.013, 9.877], [6.581, 5.103, 5.594], [7.075, 1.338, 7.904], [5.059, 8.904, 5.469], [7.426, 7.683, 5.633], [5.076, 8.526, 10.095], [1.966, 9.043, 12.398], [6.134, 0.429, 10.242], [7.364, 4.17, 10.632], [0.003, 4.905, 6.181], [1.467, 10.311, 6.931], [2.9, 5.617, 5.975], [6.392, 8.9, 7.774], [5.436, 4.038, 6.059], [3.768, 0.874, 16.243], [4.314, 6.368, 12.781], [8.92, 1.69, 10.579], [0.161, 3.307, 6.028], [8.515, 2.015, 5.855], [9.856, 9.456, 12.126], [9.133, 0.355, 15.003], [4.167, 3.767, 12.077], [0.722, 0.581, 10.517], [8.663, 2.085, 12.12], [6.098, 1.607, 9.133], [7.073, 1.446, 6.285], [10.377, 5.223, 7.78], [4.625, 1.343, 8.483], [3.629, 8.592, 6.139], [8.507, 4.959, 9.807], [6.535, 8.962, 6.135], [9.963, 1.967, 6.558], [4.356, 5.309, 8.399], [9.881, 1.969, 13.133], [9.2, 5.596, 5.46], [3.105, 4.024, 10.829], [3.429, 0.09, 10.293], [4.875, 10.019, 10.742], [9.439, 9.998, 9.048], [1.372, 5.433, 5.507], [4.016, 4.548, 5.388], [2.956, 5.472, 7.601], [5.168, 4.098, 7.675], [2.117, 0.875, 8.004], [1.848, 4.866, 11.272], [3.246, 7.139, 5.567], [9.157, 5.873, 8.633], [1.399, 6.146, 14.291], [3.943, 7.542, 23.418], [6.373, 5.164, 11.452], [0.446, 10.356, 23.373], [5.632, 10.581, 19.356], [3.793, 1.364, 19.202], [0.445, 3.736, 21.883], [3.946, 8.988, 21.896], [2.432, 9.109, 17.829], [5.698, 5.151, 21.401], [4.041, 7.734, 17.323], [4.187, 3.582, 16.154], [1.207, 0.524, 14.523], [3.945, 3.735, 21.885], [0.485, 3.878, 19.643], [0.008, 2.539, 15.684], [5.697, 10.401, 21.411], [0.444, 5.101, 23.358], [7.443, 10.355, 23.372], [7.447, 5.102, 23.358], [2.196, 5.15, 21.402], [7.484, 3.821, 19.755], [10.122, 6.286, 17.278], [2.352, 10.465, 19.338], [7.443, 2.298, 23.414], [5.614, 1.754, 17.647], [7.443, 7.542, 23.416], [5.166, 9.524, 17.667], [5.694, 6.397, 22.988], [-0.119, 6.647, 15.329], [3.943, 2.296, 23.416], [0.445, 8.989, 21.898], [9.316, 5.343, 19.157], [7.597, 2.543, 18.166], [2.196, 2.621, 21.601], [9.195, 7.875, 21.606], [7.445, 8.988, 21.897], [9.194, 10.401, 21.416], [5.997, 5.332, 19.288], [5.694, 7.874, 21.605], [2.194, 10.402, 21.414], [9.194, 6.396, 22.988], [9.193, 1.154, 22.997], [2.195, 6.397, 22.988], [0.446, 9.426, 19.669], [0.675, 7.875, 18.114], [0.445, 2.298, 23.413], [8.914, 10.268, 19.303], [5.694, 1.15, 22.995], [7.208, 9.392, 13.099], [2.185, 9.993, 15.888], [9.161, 8.206, 14.759], [9.124, 3.874, 17.702], [3.749, 8.842, 15.399], [4.938, 6.486, 15.883], [0.48, 6.515, 19.618], [9.194, 2.622, 21.602], [3.949, 10.354, 23.37], [7.22, 6.944, 13.336], [3.946, 5.101, 23.358], [1.669, 1.052, 17.63], [3.944, 9.349, 19.872], [2.425, 6.585, 17.904], [0.344, 2.735, 17.623], [9.196, 5.15, 21.4], [5.693, 2.622, 21.602], [7.444, 3.737, 21.884], [2.196, 7.876, 21.606], [4.996, 6.873, 18.725], [2.2, 5.062, 19.241], [2.195, 1.152, 22.996], [7.267, 9.24, 19.758], [0.445, 7.542, 23.417], [0.922, 8.336, 16.046], [8.24, 5.469, 13.181], [8.731, 8.281, 13.008], [6.405, 4.365, 17.399], [5.463, 4.709, 15.846], [5.695, 0.223, 16.335], [5.383, 7.973, 14.132], [6.705, 9.026, 15.712], [7.686, 6.368, 19.247], [4.021, 4.313, 19.699], [9.333, 9.047, 17.655], [8.399, 9.599, 16.106], [3.623, 2.243, 17.457], [7.33, 1.212, 19.634], [9.524, 1.477, 18.446], [2.003, 6.739, 12.398], [5.977, 4.583, 13.958], [5.825, 0.72, 14.548], [8.914, 5.239, 14.746], [2.215, 3.588, 17.784], [7.244, 1.468, 12.546], [7.522, 0.501, 17.039], [9.552, 6.625, 12.512]]}, "notes_on_the_results": {"known_limit": "Where our DFT code holds a lanthanide's 4f shell in the core, it uses pslibrary's PAW files with an added f projector. That projector was set by agreement with VASP, so a repeat in VASP isn't wholly independent. "}, "run_times": ["melt and quench of 2 cells with the learned potential PET-MAD, 64 runs (167 atoms): 2,082 to 5,155 s each on 4 vCPUs (AMD EPYC, Intel Xeon).", "r²SCAN relaxation in our DFT code, 128 runs (167 atoms): 120 to 1,335 s each on 16 vCPUs (AMD EPYC, Intel Xeon).", "HSE06 single point in our DFT code, 4 runs (167 atoms): 457 to 1,070 s each on 16 vCPUs (AMD EPYC, Intel Xeon)."]}